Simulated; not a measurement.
{"formula": "Sr7GeN6", "space_group": "Pbcn", "property": "relaxed structure and formation energy", "method": {"name": "r²SCAN", "program": "dft", "known_error": "On compounds other than oxides and halides in our tests, it missed measured formation enthalpies by 0.06 eV per atom and volumes by 1.6% on average. Its competing phases and elements may have used any of our builds. Put on one zero, their energies agreed within 0.13 meV per atom in nine of ten, but about one magnetic run in fifty ended in another state."}, "notes": ["A learned potential took the relaxation's first steps, and DFT finished it. No distortion of lower symmetry was looked for, except any that an order of spins or orbitals brings, so the crystal may be unstable against one.", "The hull is built from a list of measured and predicted phases of these elements, in the same method. Most of those were relaxed by a learned potential and then loosely by DFT, which in a few left the potential's cell as it was.", "A label such as Sr1 counts that element's sites, in the structure's order.", "The formation energy is relative to fcc Sr (ferromagnetic in r²SCAN, unlike the real metal; the moments lower that metal by about 8 meV per Sr atom), diamond Ge and N₂ molecules.", "Our list of phases has no other structure of this formula, so none was compared.", "The gap in r²SCAN is typically 20 to 30% too narrow, by our tests."], "structure": {"cell": {"a": 11.555, "b": 6.565, "c": 13.832}, "sites": [["Sr", "4c", 0, 0.0624, 0.25], ["Sr", "8d", 0.0383, 0.2367, 0.5211], ["Sr", "8d", 0.205, 0.3914, 0.1228], ["Sr", "8d", 0.2253, 0.3555, 0.8741], ["Ge", "4c", 0, 0.5725, 0.25], ["N", "8d", 0.0448, 0.4043, 0.3559], ["N", "8d", 0.1264, 0.2572, 0.7091], ["N", "8d", 0.1661, 0.0945, 0.9975]], "relaxed_in": "r²SCAN", "before_relaxation": {"source": "a measured one from the Crystallography Open Database", "space_group": "Pbcn", "cell": {"a": 11.526, "b": 6.587, "c": 13.836}, "sites": [["Sr", "4c", 0, 0.0596, 0.25], ["Sr", "8d", 0.0391, 0.2371, 0.5214], ["Sr", "8d", 0.2041, 0.389, 0.1234], ["Sr", "8d", 0.2265, 0.3553, 0.8738], ["Ge", "4c", 0, 0.5704, 0.25], ["N", "8d", 0.0459, 0.4007, 0.3564], ["N", "8d", 0.1259, 0.2586, 0.7088], ["N", "8d", 0.1662, 0.0923, 0.9979]]}}, "values": {"formation_energy_eV_per_atom": -0.763, "energy_above_hull_meV_per_atom": 0, "cohesive_energy_eV_per_atom": 3.99, "band_gap_eV": 1.63, "gap_is_direct": false, "least_direct_gap_eV": 1.68, "density_g_per_cm3": 4.87, "volume_Å3_per_atom": 18.74, "magnetic_order": "none", "dimensions_of_bonding": 3, "is_polar": false, "nearest_neighbours_Å": {"Ge–N": 1.91, "Sr–N": 2.48}, "neighbours": {"Sr1": "4 N (2 at 2.62 and 2 at 2.73 Å) [SrN₄, with angles of 69, 73, 130 and 132°]", "Sr2": "5 N at 2.54 to 3.06 Å [1 more N at 3.61 Å]", "Sr3": "5 N at 2.48 to 2.90 Å", "Sr4": "5 N (4 at 2.51 to 2.64 and 1 at 3.17 Å) and 1 Ge at 3.15 Å", "Ge": "4 N (2 at 1.91 and 2 at 1.92 Å) [GeN₄ tetrahedron]", "N1": "1 Ge at 1.91 Å and 6 Sr at 2.54 to 3.17 Å", "N2": "1 Ge at 1.92 Å and 5 Sr at 2.48 to 2.80 Å", "N3": "6 Sr at 2.51 to 2.65 Å"}, "shortest_distances_of_other_pairs_Å": {"Sr–Sr": 3.28}, "lowest_mixture_of_other_formulas": [{"formula": "Sr4GeN4", "space_group": "P2_1/c", "share_of_atoms": 0.643, "formation_energy_eV_per_atom": -0.789, "structure_is_from": "OQMD"}, {"formula": "Sr2N", "space_group": "R-3m", "share_of_atoms": 0.214, "formation_energy_eV_per_atom": -0.683, "structure_is_from": "the Materials Project"}, {"formula": "SrN", "space_group": "C2/m", "share_of_atoms": 0.143, "formation_energy_eV_per_atom": -0.679, "structure_is_from": "the Materials Project"}], "energy_above_that_mixture_meV_per_atom": -12}, "measured": ["Measured at an unlisted temperature: a = 11.526 Å, b = 6.587 Å and c = 13.836 Å (Junggeburth et al., Inorganic Chemistry, 2008; COD 4306748). The relaxed volume is 0.1% smaller. In the measured cell, the relaxed fractional coordinates put every atom within 0.03 Å of its measured place.", "Measured: volume 18.76 Å³/atom (293 K, diffraction)."], "notes_on_the_results": {"notes": ["Through its 4 to 5 N, each Sr shares edges with 0 to 7 Sr and 1 to 2 Ge, and corners with 10 to 18 Sr (Sr–N–Sr 76 to 167°) and 0 to 1 Ge. Through its 4 N, Ge shares edges with 8 Sr, and corners with 6 Sr.", "The relaxed crystal is itself among the listed phases, one from the Materials Project, and the Materials Project or the COD lists a sample in its space group.", "No moments survive from a start with parallel spins.", "The band gap is indirect, from a point near k = (0.25, 0.37, 0) to Γ. The least direct gap lies at Γ. Here k is in the reciprocal axes of the conventional cell."]}, "run_times": {"relaxation_and_ground_state": ["The learned potential PET-MAD, first guess at the structure, which DFT may not use (56 atoms): 12 s on 4 vCPUs (Intel Xeon).", "r²SCAN single point, 2 runs (56 atoms): 88 s (40 k-points) and 6.0 min (8 k-points, spin-polarised) on 4 vCPUs.", "r²SCAN relaxation (56 atoms, 8 k-points, 5 steps): 85 s on 4 vCPUs (Intel Xeon Platinum 8488C).", "r²SCAN single point with band energies, 2 runs (56 atoms, 8 k-points): 30 s (bands at 19 k-points) and 51 s (bands at 48 k-points) on 16 vCPUs.", "Together these used 58 vCPU-minutes."]}}